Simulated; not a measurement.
{"material": "amorphous Si₆₂Ca₃₈ oxynitride with 9% N", "family": "silicate glasses and oxynitrides", "design": {"base": "Si", "second": "Ca", "second_percent": 38, "third": null, "third_percent": 0, "fourth": null, "fourth_percent": 0, "nitrogen": 9}, "nominal_atomic_percent": {"Ca": 14.9, "N": 5.47, "O": 55.32, "Si": 24.31}, "method": "One cell of this glass, which learned potentials quenched from the melt and DFT then relaxed. One cell's values scatter about the glass's. Springs kept the hot anions from pairing. So fast a quench leaves more disorder than a real glass has, and the composition may really crystallise or unmix. VASP then calculated the cells in r²SCAN+rVV10 at one k-point, without spin. A cell counts as relaxed if no force is over 0.15 eV/Å. A learned potential proposes how the ions follow a strain or a field, and directions in which it slides are pinned. That can leave one cell's modulus a fifth too high. The moduli are Voigt's averages, an upper bound. Neighbours are counted within 1.32 times the cation's usual distance to its three nearest anions, and their means are over the cations. The mean bond length averages each kind of bond's median. The formation energy is from the elements' crystals and molecules, whose runs had their own cutoff and k-meshes, with no correction. The electrons' responses are plain r²SCAN's. The spectrum is of independent electrons on a finer mesh, with the empty bands raised by HSE06's shift. Tauc's line is fitted where α is 30,000 to 200,000 per cm, and no gap is given where it ends well below the cells' lowest transitions. The index is at 633 nm, from ε∞ in a finite field, with that spectrum's dispersion.", "check_against_measurements": {"summary": "Against measurements on dense films and bulk glasses of oxides and oxynitrides, this method's mean error, and its root-mean-square error in a change, were: density 1% low and 5% (45 cases); Young's modulus 18% low and 21% (29 cases); index 1% high and 3% (34 cases); dielectric constant κ 3% low and 37% (76 cases); Tauc gap 13% low and 23% (31 cases, and 1 with no value). Over amorphous materials of all sorts, they were 1% high and 2% for 50 bond lengths, and 1% high and 13% for 53 coordination numbers. No formation energy or thermal conductivity was compared.", "properties": {"density": {"bar": "met", "least_change_taken_as_resolved": "12%"}, "Young's modulus": {"bar": "missed, with an error in a change of 21% (23% among films), against a bar of 11% and 64% for predicting no change", "least_change_taken_as_resolved": "26%"}, "refractive index": {"bar": "missed, with an error in a change of 4.1% among films, against a bar of 3.5% and 19% for predicting no change", "least_change_taken_as_resolved": "7%"}, "dielectric constant κ": {"bar": "missed, with an error in a change of 37% (45% among films), against a bar of 15% and 90% for predicting no change", "least_change_taken_as_resolved": "45%"}, "Tauc gap": {"bar": "missed, with an error in a change of 23%, against a bar of 9% and 39% for predicting no change", "least_change_taken_as_resolved": "26%"}, "mean bond length": {"bar": "missed, with an error in a change of 2.7% among films, against a bar of 2% and 22% for predicting no change", "least_change_taken_as_resolved": "4%"}, "mean coordination number": {"bar": "missed, with an error in a change of 13% (15% among films), against a bar of 10% and 69% for predicting no change", "least_change_taken_as_resolved": "17%"}}}, "atoms_in_the_cell": {"Ca": 15, "N": 6, "O": 56, "Si": 25}, "density_g_per_cm3": 2.777, "youngs_modulus_gpa": 81.258, "mean_coordination": 4.75, "mean_bond_length_angstrom": 1.998, "formation_energy_ev_per_atom": -2.941, "static_dielectric_constant": 7.681, "refractive_index": 1.652, "tauc_gap_ev": 6.015, "bulk_modulus_gpa": 55.523, "shear_modulus_gpa": 32.346, "electronic_dielectric_constant": 2.683, "hse06_gap_between_levels_at_gamma_ev": 5.265, "failures": [], "structure_from_the_learned_potential": {"cubic_cell_side_angstrom": 11.125, "positions_angstrom": {"Ca": [[6.1, 3.674, 4.91], [7.037, 6.935, 0.935], [2.001, 10.525, 6.068], [4.154, 4.848, 2.481], [3.301, 9.74, 9.347], [0.402, 4.557, 1.098], [0.516, 8.72, 0.818], [9.048, 5.007, 6.767], [9.532, 1.128, 6.825], [8.302, 4.231, 2.199], [4.784, 1.371, 7.689], [8.128, 8.415, 5.804], [0.014, 1.011, 2.713], [1.382, 3.329, 6.708], [10.0, 6.591, 9.547]], "N": [[1.577, 3.044, 10.587], [9.435, 8.82, 3.767], [2.343, 6.629, 6.405], [0.167, 6.96, 2.41], [10.403, 9.034, 9.888], [9.038, 0.188, 2.207]], "O": [[1.954, 4.902, 8.478], [3.833, 3.336, 8.871], [7.226, 2.367, 2.975], [1.434, 10.542, 1.848], [7.209, 0.974, 6.765], [6.271, 9.721, 6.011], [9.435, 8.527, 1.369], [5.597, 8.243, 8.119], [3.869, 9.54, 2.252], [9.647, 11.052, 8.745], [9.233, 1.621, 4.464], [3.179, 5.276, 10.73], [7.505, 6.671, 7.133], [4.189, 2.894, 3.854], [6.05, 0.398, 0.719], [7.276, 11.083, 4.169], [2.758, 7.321, 9.061], [6.283, 4.764, 1.176], [5.327, 9.031, 0.125], [7.161, 9.349, 1.869], [2.578, 7.16, 3.864], [4.512, 5.533, 4.722], [2.82, 1.712, 5.969], [7.511, 7.047, 9.858], [9.451, 4.915, 0.23], [3.533, 0.844, 1.199], [2.918, 8.01, 0.332], [1.935, 4.938, 2.679], [8.393, 4.203, 4.679], [0.412, 2.044, 8.213], [5.956, 4.591, 9.636], [5.75, 3.459, 7.145], [10.503, 3.287, 5.864], [8.116, 8.908, 8.193], [5.118, 0.923, 5.315], [10.732, 6.55, 7.22], [0.474, 8.461, 5.502], [9.564, 10.066, 6.101], [9.182, 4.352, 8.832], [3.038, 0.401, 3.749], [10.149, 2.482, 10.523], [4.402, 5.682, 7.827], [8.478, 6.455, 2.685], [0.845, 6.533, 10.785], [4.376, 0.553, 9.798], [10.391, 3.376, 3.007], [0.46, 5.864, 4.816], [4.417, 8.054, 5.633], [4.899, 7.029, 1.823], [7.732, 10.035, 10.478], [3.993, 10.135, 7.253], [5.033, 2.727, 0.16], [0.358, 10.837, 4.512], [7.68, 3.074, 10.818], [1.274, 10.138, 8.196], [0.623, 0.414, 10.278]], "Si": [[9.107, 3.721, 10.292], [5.025, 9.001, 6.784], [8.114, 1.094, 3.309], [5.096, 4.295, 8.31], [3.758, 1.593, 4.632], [8.739, 9.697, 2.352], [7.117, 7.577, 8.413], [6.598, 10.047, 0.493], [2.393, 6.718, 10.561], [3.569, 6.755, 5.109], [1.278, 6.219, 3.398], [4.287, 8.349, 1.258], [0.052, 10.414, 9.203], [2.864, 6.162, 7.902], [6.239, 3.791, 11.03], [0.646, 6.918, 6.065], [9.688, 3.23, 4.473], [6.545, 0.171, 5.58], [0.456, 2.018, 9.83], [10.526, 9.62, 4.909], [9.736, 7.438, 2.673], [2.933, 10.878, 2.24], [8.904, 9.701, 9.392], [2.606, 3.998, 9.776], [4.715, 1.135, 0.132]]}}, "structure_relaxed_by_dft": {"cubic_cell_side_angstrom": 11.094, "positions_angstrom": {"Ca": [[6.085, 3.703, 4.881], [7.024, 6.927, 0.939], [2.002, 10.519, 6.059], [4.15, 4.821, 2.445], [3.281, 9.735, 9.339], [0.4, 4.518, 1.081], [0.504, 8.694, 0.79], [9.004, 4.966, 6.763], [9.504, 1.135, 6.811], [8.289, 4.24, 2.212], [4.841, 1.373, 7.682], [8.111, 8.361, 5.778], [0.02, 1.011, 2.699], [1.38, 3.308, 6.731], [9.972, 6.553, 9.518]], "N": [[1.606, 3.016, 10.569], [9.417, 8.815, 3.745], [2.321, 6.595, 6.377], [0.164, 6.944, 2.375], [10.362, 8.993, 9.839], [9.015, 0.196, 2.177]], "O": [[1.958, 4.884, 8.469], [3.853, 3.327, 8.827], [7.204, 2.377, 2.953], [1.414, 10.486, 1.863], [7.192, 0.962, 6.755], [6.265, 9.682, 5.992], [9.396, 8.499, 1.348], [5.57, 8.213, 8.104], [3.864, 9.514, 2.274], [9.609, 11.028, 8.72], [9.205, 1.617, 4.441], [3.194, 5.261, 10.711], [7.463, 6.625, 7.115], [4.184, 2.893, 3.832], [6.033, 0.419, 0.734], [7.258, 11.052, 4.141], [2.755, 7.305, 9.038], [6.293, 4.757, 1.18], [5.286, 9.026, 0.12], [7.127, 9.328, 1.865], [2.554, 7.157, 3.842], [4.511, 5.539, 4.689], [2.826, 1.726, 5.969], [7.501, 7.033, 9.838], [9.405, 4.891, 0.236], [3.503, 0.838, 1.202], [2.894, 7.993, 0.345], [1.936, 4.933, 2.643], [8.388, 4.196, 4.667], [0.399, 2.015, 8.214], [5.946, 4.602, 9.617], [5.795, 3.47, 7.117], [10.489, 3.261, 5.853], [8.083, 8.874, 8.149], [5.112, 0.92, 5.299], [10.683, 6.516, 7.196], [0.457, 8.44, 5.494], [9.501, 10.046, 6.083], [9.179, 4.298, 8.809], [3.011, 0.41, 3.753], [10.148, 2.469, 10.552], [4.398, 5.674, 7.781], [8.442, 6.449, 2.702], [0.841, 6.496, 10.75], [4.367, 0.565, 9.775], [10.38, 3.367, 2.991], [0.435, 5.852, 4.778], [4.376, 8.053, 5.619], [4.888, 7.005, 1.818], [7.689, 10.012, 10.43], [3.992, 10.13, 7.253], [4.996, 2.744, 0.176], [0.35, 10.831, 4.523], [7.642, 3.028, 10.759], [1.272, 10.107, 8.169], [0.632, 0.384, 10.269]], "Si": [[9.082, 3.678, 10.275], [5.008, 8.983, 6.771], [8.09, 1.096, 3.277], [5.109, 4.302, 8.275], [3.753, 1.598, 4.626], [8.709, 9.678, 2.336], [7.086, 7.546, 8.391], [6.569, 10.032, 0.488], [2.392, 6.693, 10.537], [3.547, 6.746, 5.085], [1.268, 6.206, 3.369], [4.266, 8.329, 1.264], [0.043, 10.378, 9.172], [2.856, 6.145, 7.875], [6.223, 3.784, 11.003], [0.63, 6.891, 6.04], [9.679, 3.217, 4.46], [6.536, 0.16, 5.557], [0.475, 1.994, 9.833], [10.487, 9.605, 4.905], [9.709, 7.425, 2.662], [2.914, 10.841, 2.251], [8.867, 9.666, 9.353], [2.629, 3.974, 9.755], [4.691, 1.145, 0.146]]}}, "run_times": ["melt and quench on the learned potential PET-MAD-S 1.6 (with VASP's single points, to correct its pressure), 6 runs (97 to 102 atoms): 5,430 to 7,553 s each on 4 vCPUs (AMD EPYC).", "r²SCAN+rVV10 relaxation in VASP, 6 runs (97 to 102 atoms): 264 to 732 s each on 16 vCPUs (AMD EPYC, Intel Xeon).", "r²SCAN response to a field in VASP, 4 runs (97 to 102 atoms): 1,170 to 1,928 s each on 16 vCPUs (AMD EPYC, Intel Xeon).", "r²SCAN+rVV10 force constants in VASP, 4 runs (97 to 102 atoms): 440 to 842 s each on 16 vCPUs (AMD EPYC, Intel Xeon).", "r²SCAN+rVV10 elastic constants in VASP, 6 runs (97 to 102 atoms): 867 to 1,200 s each on 16 vCPUs (AMD EPYC, Intel Xeon).", "HSE06 levels in VASP, 4 runs (97 to 102 atoms): 160 to 276 s each on 16 vCPUs (AMD EPYC, Intel Xeon).", "r²SCAN optical spectrum in VASP, 4 runs (97 to 102 atoms): 776 to 939 s each on 16 vCPUs (AMD EPYC)."]}